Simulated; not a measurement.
{"formula": "IrTe2", "space_group": "C2/m", "property": "orbital make-up of the electronic states", "method": {"name": "r²SCAN, with Löwdin's projections of the states", "program": "our DFT code", "known_error": "In our tests on 61 crystals, our DFT code and VASP agreed within 0.05 eV on a centre and 1 point on a share nine times in ten, but another choice of orbitals often changes a share by 10 to 60% of itself, and typically moves a centre by 0.1 eV, or by 0.3 for an early metal's d and 0.7 for a metal's p."}, "notes": ["Our DFT code projects the states on free atoms' orbitals, made orthogonal by Löwdin's method, and our own script averages over energy, so counts and shares are approximate.", "A shell's centre is the mean energy of the middle 80% of its filled states, over all its element's atoms, and its marks are the means around their 10% and 90% points. Its count includes its share of the bonds, so a formally empty shell has one too.", "Energies are from the Fermi level, and states are counted down to −12 eV, or −17 for Te 5s and Te 5p. A shell may have gaps between its marks, so its centre is a mean and needn't be a level. Weight in a distant band can pull a mark far out, and the centre too.", "Densities of states are of both spins, and are converged to about 5%, except beside narrow peaks and in dips. Those at the Fermi level are averaged over about 0.1 eV, so beside a steep edge they take in its tail.", "The rest of the states lies in shells that aren't named, such as most elements' outer s, or in no orbital, as between the atoms. Most metals' empty p shells aren't projected on, so their neighbours' counts and shares take in part of that weight.", "These states are calculated without spin–orbit coupling, which would split Ir 5d and Te 5p."], "structure": {"cell": {"a": 20.057, "b": 4.028, "c": 5.405, "beta": 90.35}, "sites": [["Ir", "2a", 0, 0, 0], ["Ir", "4i", 0.3406, 0, 0.5025], ["Te", "4i", 0.1209, 0, 0.2132], ["Te", "4i", 0.2193, 0, 0.7376], ["Te", "4i", 0.4558, 0, 0.2785]], "relaxed_in": "r²SCAN", "starting_structure": "a calculated one from the Materials Project"}, "values": {"filled_shells": {"Ir 5d": {"electrons_per_atom": 8.0, "centre_eV": -3.36, "lower_mark_eV": -5.7, "upper_mark_eV": -1.6}, "Te 5s": {"electrons_per_atom": 1.8, "centre_eV": -12.27, "lower_mark_eV": -13.7, "upper_mark_eV": -7.6}, "Te 5p": {"electrons_per_atom": 4.0, "centre_eV": -4.18, "lower_mark_eV": -6.8, "upper_mark_eV": -1.3}}, "states_at_the_fermi_level_per_eV_per_atom": 0.17, "mean_states_per_eV_per_atom_in_ranges_from_the_fermi_level": {"−1.5 to 0 eV": 0.4, "−0.3 to 0 eV": 0.17, "0 to 0.3 eV": 0.24, "0 to 1.5 eV": 0.48}, "shares_at_the_fermi_level_percent": {"Te 5p": 52, "Ir 5d": 34, "Te 5s": 8, "the rest": 5}, "states_at_the_fermi_level_per_eV_per_atom_of_its_element": {"Ir 5d": 0.18, "Te 5s": 0.021, "Te 5p": 0.14}}, "ground_state": {"method": "r²SCAN", "program": "our DFT code", "energy_above_hull_meV_per_atom": 0, "magnetic_order": "none"}, "notes_on_the_results": {"notes": ["Within 1.5 eV of the Fermi level the density of states, per eV and atom and averaged over about 0.1 eV, is highest (0.72) at −0.90 eV. Within 1.5 eV of the Fermi level it is lowest (0.15) at −0.55 eV."]}, "run_times": {"this_property": ["Our DFT code, r²SCAN single point with density of states (9 atoms, 567 k-points, 3,468-point k-mesh for the density of states): 84 s on 16 vCPUs (AMD EPYC)."]}}